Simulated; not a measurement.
{"material": "amorphous Ba₀.₆Hf₀.₄O₁.₄ on 4H-SiC", "family": "amorphous insulators on GaN and silicon carbide", "design": {"channel": "4H-SiC", "host": "Ba", "guest": "Hf", "share": 0.4, "nitrogen": 0}, "what": "band alignment of amorphous Ba₀.₆Hf₀.₄O₁.₄ on 4H-SiC(0001)", "method": "The line-up is the mean of 10 stacks in r²SCAN, and the insulator's edges are the median of 6 vibrating cells in dielectric-dependent PBE0. All were quenched with the learned potential PET-MAD. The channel's edges are HSE06's, with spin–orbit coupling. The code is our DFT code, but for the channel's lattice and spin–orbit shift and the permittivity, which are VASP's. The interfaces are abrupt, with no interlayer. A stack has a gap if r²SCAN gives it over 0.3 eV at its one k-point. The others are averaged in, and the barriers are unsound if they are the majority. The optical permittivity is from r²SCAN in VASP.", "check_against_measurements": {"summary": "Barriers for holes were compared with 18 photoemission values from three groups, mostly of simple oxides on GaN. A change of insulator within one group's values was 0.63 eV off, against 1.03 eV for predicting no change, but among the metal oxides alone it was hardly better than predicting no change. Barriers for electrons failed the same check (1.6 eV off, no better than no change), and oxynitrides, the interface's own dipole and the other properties are unchecked.", "properties": {"barrier for holes": {"bar": "missed, with an error in a change of 0.63 eV, where 0.5 was allowed and predicting no change gives 1.03", "least_change_taken_as_resolved": "0.65 eV"}}, "failed": {"barrier for electrons": "an error in a change of 1.63 eV, against a bar of 0.50 and 1.60 for predicting no change"}}, "known_limit": "Against 12 measured cases on GaN and SiC, ten of this method's conduction edges were within about 0.8 eV, as often high as low. MgO's was about 3 eV too low, and that of an oxide of Al and Ti 1.5 eV too high. So a change in the barrier for electrons between insulators was no better than predicting none.", "caveats": ["By our own rule, a cell is partly crystallised if its cations' strongest Bragg peak is over half a perfect crystal's. Glassy ones have 0.15 to 0.4 of it, and some lie between.", "The hybrid's gaps of these glasses can miss those of real films by about 2 eV either way. Silica's is 9.9 eV against a measured 8.9 (Afanas'ev and Stesmans, 2000), and MgO's barriers on GaN are 2.3 eV for holes and 0.1 for electrons, against a measured 1.2 and 2.8 (Supardan and colleagues, 2019)."], "percent_of_stacks_with_a_gap": 100.0, "channel_gap_ev": 3.137, "values": {"electron_barrier_ev": 0.041, "hole_barrier_ev": 2.056, "insulator_gap_ev": 5.235, "density_g_cm3": 6.249, "optical_permittivity": 3.416}, "standard_errors_of_sampling": {"electron_barrier_ev": 0.204, "hole_barrier_ev": 0.202, "insulator_gap_ev": 0.056, "density_g_cm3": 0.071, "optical_permittivity": 0.032}, "partly_crystallised_but_counted_with_the_rest": {"stacks": "0 of 10", "cells_of_the_glass": "0 of 6"}, "definitions": "The barrier for holes is the channel's valence edge less the insulator's, and that for electrons is the insulator's conduction edge less the channel's. By our own rule, the glass's valence edge passes over one filled level for every 20 anions, which in oxides usually puts it 0.2 to 0.7 eV under the highest, and with nitrogen can put it further. Its conduction edge passes over up to as many empty levels that are spread over fewer than ten atoms.", "run_times": ["r²SCAN and HSE06 on the channel's crystal in our DFT code (8 atoms): 8 s on 16 vCPUs (Intel Xeon).", "melt, quench and vibrations of the glass with PET-MAD, 6 runs (96 atoms): 1,616 to 1,726 s each on 4 vCPUs (AMD EPYC).", "r²SCAN relaxation of the glass in our DFT code, 6 runs (96 atoms): 256 to 1,363 s each on 16 vCPUs (AMD EPYC, Intel Xeon).", "levels of the glass in our DFT code, once with HSE06 and twice with dielectric-dependent PBE0, 6 runs (96 atoms): 517 to 951 s each on 16 vCPUs (AMD EPYC).", "melt and quench of the insulator on the channel with PET-MAD, 10 runs (264 atoms): 1,079 to 1,382 s each on 16 vCPUs (AMD EPYC).", "r²SCAN relaxation of the stack in our DFT code, 10 runs (360 atoms): 238 to 875 s each on 16 vCPUs (Intel Xeon)."]}